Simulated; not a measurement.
{"formula": "Ca3(AsO4)2", "space_group": "R-3m", "property": "effective masses", "method": {"name": "r²SCAN without spin–orbit coupling or phonons, as the bare bands' conductivity masses, averaged over each edge's carriers at 300 K", "program": "The DFT code and BoltzTraP2 26.3.1", "known_error": "We have no test on bands as narrow as its holes', whose masses depend strongly on the functional, and whose real carriers often hop as small polarons, while in our tests the electrons' masses of 12 semiconductors were 8% off HSE06's."}, "notes": ["A carrier's mass is the harmonic mean over directions.", "The distance to the next band is the least at one k-point, among the states within 0.1 eV of the edge.", "The remaining notes are on the crystal's structure and ground state.", "The gap in r²SCAN is typically 20 to 30% too narrow, by our tests."], "structure": {"cell": {"a": 5.479, "c": 18.813}, "sites": [["Ca", "3a", 0, 0, 0], ["Ca", "6c", 0, 0, 0.1986], ["As", "6c", 0, 0, 0.4044], ["O", "6c", 0, 0, 0.3158], ["O", "18h", 0.1649, 0.8351, 0.1003]], "relaxed_in": "r²SCAN", "starting_structure": "a guess, made by putting other elements into another crystal's structure, and relaxing or resizing it with learned potentials"}, "values": {"electron_mass_mₑ": 0.46, "electron_masses_by_direction_mₑ": {"in the ab plane": 0.44, "along c": 0.51}, "electron_density_of_states_mass_mₑ": 0.45, "effective_density_of_conduction_states_at_300_K_per_cm3": 7.6e+18, "conduction_bottom_at": "Γ", "distance_to_the_next_conduction_band_eV": 0.95, "hole_mass_mₑ": 3.2, "hole_masses_by_direction_mₑ": {"in the ab plane": 2.7, "along c": 5.3}, "hole_density_of_states_mass_mₑ": 6.0, "effective_density_of_valence_states_at_300_K_per_cm3": 3.7e+20, "valence_top_at": "Γ", "distance_to_the_next_valence_band_eV": 0.0}, "ground_state": {"method": "r²SCAN", "program": "dft", "energy_above_hull_meV_per_atom": 24, "magnetic_order": "none"}, "notes_on_the_results": {"notes": ["The remaining notes are on the crystal's structure and ground state.", "The crystal lies 24 meV per atom above another structure of this formula, one from the Materials Project in space group R3."]}, "run_times": {"this_property": ["r²SCAN single point with band energies, 2 runs (13 atoms, 108 k-points): 6 s (bands at 3 k-points) and 9 s (bands at 40 k-points) on 4 vCPUs (AMD EPYC).", "r²SCAN single point with band energies, 4 runs (13 atoms, 108 k-points): from 8 s (bands at 112 k-points) to 17 s (bands at 320 k-points) on 16 vCPUs (AMD EPYC), summing to 49 s.", "BoltzTraP2, band interpolation and Boltzmann transport (13 atoms, 7 bands, 298 irreducible k-points): 12 s on 4 vCPUs (AMD EPYC).", "Together these used 15 vCPU-minutes."]}}